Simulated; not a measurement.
{"formula": "Hf2GaN", "space_group": "R3m", "property": "optical response and colour of a metal", "method": {"name": "r²SCAN", "program": "dft", "known_error": "In our tests on 21 metals, its reflectance near 633 nm missed the measured one by 4 percentage points in the median, but by 19 to 28 in copper, TiN and AuAl₂, and in an earlier test by 38 in VN."}, "notes": ["The spectrum is that of independent particles, without local fields or spin–orbit coupling. The free electrons' damping isn't calculated, but taken as 0.1 eV. The transitions between bands are smeared by 0.1 eV, and their lifetimes, which would smooth peaks and dips, are left out.", "A reflectance is a flat surface's at normal incidence, and the colour is that of its mirror reflection in daylight. They and ε are means over polarisations. The film is free-standing and has that mean ε, and the sunlight is AM1.5G. The sphere is far smaller than the wavelength, and a value for a range is a mean over photon energy.", "The lowest plasmon is taken as the first energy at which ε₁ rises through zero with an ε₂ under 2, or under 5 if that zero is sharp. The strongest peak of energy loss can lie far higher. Over 8 eV ε₁ often grazes zero, so the plasmon can be many eV wide, and another zero could have counted. Its energy hasn't been tested against measurement."], "caution": "The crystal's structure or ground state is in some doubt; see the notes after the results.", "structure": {"cell": {"a": 3.192, "c": 20.988}, "sites": [["Hf", "3a", 0, 0, 0], ["Hf", "3a", 0, 0, 0.212], ["Ga", "3a", 0, 0, 0.4387], ["N", "3a", 0, 0, 0.6076]], "relaxed_in": "r²SCAN", "starting_structure": "a calculated one from the Alexandria database"}, "values": {"unscreened_plasma_energy_of_free_electrons_eV": 4.39, "least_unscreened_plasma_energy_over_polarisations_eV": 3.32, "polarisation_of_plasmon_and_onset": "across c", "lowest_plasmon_eV": 15.6, "interband_onset_eV": null, "reflectance_percent": {"450 nm": 50, "550 nm": 49, "633 nm": 50, "650 nm": 51}, "permittivity_at_633_nm": {"ε1": 2.6, "ε2": 18}, "interband_ε2": {"0.5 eV": 30, "0.75 eV": 18, "1 eV": 21, "1.25 eV": 25, "1.5 eV": 25, "2 eV": 17, "3 eV": 14, "5 eV": 6.9}, "colour_CIELAB": {"L*": 75, "a*": 1, "b*": -1, "C*": 1}, "sunlight_absorbed_by_an_opaque_piece_percent": 46, "daylight_through_a_10_nm_film_percent": 25, "width_of_hyperbolic_range_eV": 0.0, "absorption_of_a_small_sphere_in_water_um2_per_um3": {"400 to 700 nm": 14, "700 to 1350 nm": 5.4}, "mean_interband_ε2_from_800_to_2500_nm": 23}, "ground_state": {"method": "r²SCAN", "program": "dft", "energy_above_hull_meV_per_atom": 67, "magnetic_order": "none"}, "notes_on_the_results": {"notes": ["The free electrons' plasma energy is 4.39 eV (4.8 across c and 3.3 along c). The plasmon is given for light polarised across c, where the crystal conducts best. That polarisation's ε₁ first rises through zero at 0.97 eV, but with an ε₂ of 19 that is too damped to count as a plasmon. The lowest zero that is sharp, or has little loss, is the plasmon at 15.60 eV.", "Up to 8 eV, the mean ε₂ of the transitions between bands has local peaks of 31 at 0.5 eV, 26 at 1.4 eV and 9.3 at 6.3 eV. For light polarised across c, the ε₂ of the transitions between bands is already over 1 at 0.3 eV, the lowest energy that is looked at, so no onset is given. A clear window, in which it stays under 1 just above the plasmon, is looked for only where the plasmon lies under 5 eV.", "The absorption of a small sphere of it in water has no strong, clear peak between 0.5 and 5 eV, but rises to 59 μm² per μm³ by 5 eV. The sphere's plasmon needs ε₁ near −3.5 and a small ε₂.", "From 3.25 eV to 3.70 eV, ε₁ is negative for one polarisation and positive for another, and that is the widest of several such stretches. But to count as hyperbolic it has to be larger in size than ε₂ in both, and no such range is 0.05 eV wide. Within that stretch it comes nearest at 3.54 eV, where ε is −0.94 + 13i across c and 0.89 + 12i along c.", "The remaining notes are on the crystal's structure and ground state.", "Another structure of this formula, one built by analogy with a form of Ti₂GaN, in space group P6_3/mmc, lies 22 meV per atom below the crystal."]}, "run_times": {"this_property": ["r²SCAN single point with independent-particle optics (4 atoms, 1,323 k-points, 30 empty bands): 26 min on 4 vCPUs (AMD EPYC)."]}}